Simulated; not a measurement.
{"formula": "BaHg2O2Cl2", "space_group": "P4/mbm", "property": "phonon spectrum", "method": {"name": "harmonic phonons by finite displacements in r²SCAN", "program": "The DFT code for the forces and phonopy 4.13 for the interpolation, with our own scripts for the force constants and sums", "known_error": "In our tests of r²SCAN on insulators without moments, the highest optical frequency at Γ, without any longitudinal shift, was typically 1.3% from the measured one (91 crystals) and the entropy at 298 K 1.2% (62), with nine in ten within about 6 and 4%, but one soft polar mode was 30% too low."}, "notes": ["The force constants are from frozen waves at 6 distinct wavevectors, on a superlattice that is at least 8 Å across.", "The LO–TO splitting is from Born charges and ε∞ found by perturbation theory with r²SCAN.", "The optical frequencies at Γ are without the shift of the longitudinal modes.", "On a superlattice under 10 Å across the displacements may be off by 5% or more, since it has few of the long waves on which they rest.", "The sums over the modes are given whether or not the crystal survives to each temperature, and leave out anharmonicity and thermal expansion.", "An instability between the calculated wavevectors could be missed, as could a weak one to a uniform strain.", "The Debye temperature is that of a Debye spectrum with the same mean frequency, and can lie far from the usual one, which rests on the sound waves.", "The dispersion's lines are in the reciprocal axes of the conventional cell, and run from Γ up to the wave that doubles the primitive cell. A point with * is interpolated, which is least sure for the lowest branches, and can make a real mode imaginary. At ζ = 0 the longitudinal modes have their shift for that direction. On a superlattice under 10 Å across, a low mode with * can be off by half or more, as one was in our test of HfVGe.", "The values leave out spin–orbit coupling.", "The remaining notes are on the crystal's structure and ground state.", "The gap in r²SCAN is typically 20 to 30% too narrow, by our tests."], "structure": {"cell": {"a": 11.906, "c": 4.343}, "sites": [["Ba", "4g", 0.1361, 0.6361, 0], ["Hg", "8j", 0.078, 0.1727, 0.5], ["O", "8j", 0.086, 0.7714, 0.5], ["Cl", "2a", 0, 0, 0], ["Cl", "2c", 0, 0.5, 0.5], ["Cl", "4g", 0.329, 0.829, 0]], "relaxed_in": "r²SCAN", "starting_structure": "a calculated one from the Materials Project"}, "values": {"has_imaginary_modes": false, "highest_frequency_cm-1": 565, "optical_frequencies_at_gamma_cm-1": [42, 42, 42, 42, 45, 46, 49, 52, 52, 52, 52, 56, 56, 57, 59, 59, 59, 73, 73, 73, 75, 81, 81, 81, 81, 84, 85, 95, 98, 98, 102, 107, 111, 111, 113, 115, 116, 118, 119, 119, 121, 121, 122, 122, 123, 123, 130, 145, 153, 153, 153, 153, 159, 162, 163, 187, 187, 199, 203, 235, 235, 239, 239, 264, 269, 463, 463, 464, 475, 475, 482, 496, 504, 518, 519, 520, 520, 527, 529, 547, 547], "highest_longitudinal_frequency_at_gamma_cm-1": 560, "frequencies_at_zone_boundary_cm-1": {"M": [15, 15, 31, 31, 34, 34, 34, 34, 47, 47, 52, 52, 53, 53, 59, 59, 64, 64, 67, 67, 68, 68, 71, 71, 78, 78, 85, 85, 86, 86, 99, 99, 99, 99, 114, 114, 115, 115, 116, 116, 118, 118, 120, 120, 123, 123, 124, 124, 137, 137, 152, 152, 152, 152, 154, 154, 162, 162, 195, 195, 200, 200, 235, 235, 239, 239, 267, 267, 459, 459, 478, 478, 483, 483, 504, 504, 516, 516, 516, 516, 525, 525, 565, 565], "A": [18, 18, 42, 42, 47, 47, 47, 47, 49, 49, 50, 50, 53, 53, 63, 63, 69, 69, 74, 74, 74, 74, 78, 78, 81, 81, 83, 83, 97, 97, 98, 98, 100, 100, 106, 106, 107, 107, 110, 110, 112, 112, 118, 118, 121, 121, 128, 128, 132, 132, 138, 138, 139, 139, 171, 171, 177, 177, 178, 178, 220, 220, 241, 241, 283, 283, 296, 296, 464, 464, 465, 465, 468, 468, 490, 490, 497, 497, 519, 519, 523, 523, 528, 528], "R": [23, 23, 35, 35, 46, 46, 47, 47, 51, 51, 53, 53, 54, 54, 60, 60, 68, 68, 74, 74, 78, 78, 79, 79, 82, 82, 82, 82, 94, 94, 99, 99, 102, 102, 103, 103, 106, 106, 112, 112, 112, 112, 119, 119, 121, 121, 125, 125, 133, 133, 134, 134, 143, 143, 173, 173, 177, 177, 177, 177, 216, 216, 252, 252, 271, 271, 301, 301, 462, 462, 465, 465, 469, 469, 493, 493, 494, 494, 518, 518, 524, 524, 528, 528], "Z": [24, 24, 24, 45, 45, 47, 47, 47, 47, 50, 50, 51, 52, 59, 59, 61, 66, 74, 74, 75, 79, 79, 80, 81, 81, 82, 82, 83, 94, 95, 95, 100, 100, 102, 104, 108, 108, 108, 110, 110, 110, 113, 113, 113, 118, 122, 122, 125, 132, 132, 133, 141, 143, 143, 165, 174, 176, 176, 179, 183, 201, 241, 241, 253, 274, 279, 279, 313, 461, 461, 465, 467, 470, 470, 488, 492, 496, 501, 518, 518, 518, 527, 528, 528], "X": [25, 25, 25, 25, 32, 32, 44, 44, 45, 45, 50, 50, 53, 53, 59, 59, 60, 60, 67, 67, 68, 68, 71, 71, 76, 76, 80, 80, 93, 93, 98, 98, 99, 99, 112, 112, 116, 116, 117, 117, 119, 119, 121, 121, 121, 121, 122, 122, 139, 139, 146, 146, 153, 153, 157, 157, 162, 162, 194, 194, 200, 200, 237, 237, 237, 237, 267, 267, 465, 465, 466, 466, 481, 481, 501, 501, 513, 513, 522, 522, 539, 539, 556, 556]}, "dispersion_cm-1": {"(ζ, 0, 0)": {"ζ = 0": [0, 0, 0, 42, 42, 42, 42, 45, 46, 49, 52, 52, 52, 52, 56, 56, 57, 59, 59, 59, 73, 73, 75, 77, 81, 81, 81, 83, 84, 85, 95, 98, 102, 107, 111, 111, 113, 115, 116, 117, 118, 119, 120, 121, 121, 122, 123, 123, 130, 141, 145, 153, 153, 153, 155, 159, 162, 163, 187, 199, 199, 203, 235, 235, 239, 239, 264, 269, 463, 464, 464, 475, 476, 482, 495, 504, 518, 519, 520, 527, 529, 546, 547, 560], "ζ = 1/4*": [13, 13, 19, 35, 36, 38, 43, 46, 47, 48, 48, 49, 51, 55, 56, 58, 59, 61, 62, 62, 71, 72, 74, 76, 76, 79, 80, 80, 88, 91, 96, 97, 101, 104, 112, 112, 114, 115, 116, 117, 119, 119, 120, 121, 121, 122, 122, 122, 133, 142, 143, 151, 153, 153, 156, 159, 162, 162, 189, 198, 199, 202, 235, 235, 238, 238, 265, 268, 463, 464, 468, 472, 474, 489, 490, 507, 514, 517, 520, 526, 532, 545, 551, 559], "ζ = 1/2": [25, 25, 25, 25, 32, 32, 44, 44, 45, 45, 50, 50, 53, 53, 59, 59, 60, 60, 67, 67, 68, 68, 71, 71, 76, 76, 80, 80, 93, 93, 98, 98, 99, 99, 112, 112, 116, 116, 117, 117, 119, 119, 121, 121, 121, 121, 122, 122, 139, 139, 146, 146, 153, 153, 157, 157, 162, 162, 194, 194, 200, 200, 237, 237, 237, 237, 267, 267, 465, 465, 466, 466, 481, 481, 501, 501, 513, 513, 522, 522, 539, 539, 556, 556]}, "(ζ, ζ, 0)": {"ζ = 0": [0, 0, 0, 42, 42, 42, 42, 45, 46, 49, 52, 52, 52, 52, 56, 56, 57, 59, 59, 59, 73, 73, 75, 77, 81, 81, 81, 83, 84, 85, 95, 98, 102, 107, 111, 111, 113, 115, 116, 117, 118, 119, 120, 121, 121, 122, 123, 123, 130, 141, 145, 153, 153, 153, 155, 159, 162, 163, 187, 199, 199, 203, 235, 235, 239, 239, 264, 269, 463, 464, 464, 475, 476, 482, 495, 504, 518, 519, 520, 527, 529, 546, 547, 560], "ζ = 1/4*": [7, 18, 28, 32, 37, 37, 39, 40, 46, 48, 49, 50, 52, 55, 57, 59, 59, 63, 65, 66, 69, 70, 72, 73, 74, 79, 80, 83, 87, 91, 97, 99, 101, 102, 112, 113, 116, 116, 116, 117, 118, 118, 121, 121, 121, 122, 123, 123, 135, 142, 143, 152, 153, 153, 153, 159, 162, 162, 191, 197, 200, 201, 235, 237, 237, 239, 266, 268, 459, 464, 469, 473, 478, 491, 491, 509, 515, 519, 519, 520, 526, 538, 557, 563], "ζ = 1/2": [15, 15, 31, 31, 34, 34, 34, 34, 47, 47, 52, 52, 53, 53, 59, 59, 64, 64, 67, 67, 68, 68, 71, 71, 78, 78, 85, 85, 86, 86, 99, 99, 99, 99, 114, 114, 115, 115, 116, 116, 118, 118, 120, 120, 123, 123, 124, 124, 137, 137, 152, 152, 152, 152, 154, 154, 162, 162, 195, 195, 200, 200, 235, 235, 239, 239, 267, 267, 459, 459, 478, 478, 483, 483, 504, 504, 516, 516, 516, 516, 525, 525, 565, 565]}, "(0, 0, ζ)": {"ζ = 0": [0, 0, 0, 42, 42, 42, 42, 45, 46, 49, 52, 52, 52, 52, 56, 56, 57, 59, 59, 59, 73, 73, 74, 75, 81, 81, 81, 81, 84, 85, 95, 98, 98, 102, 107, 111, 111, 113, 116, 118, 119, 119, 121, 121, 122, 122, 123, 123, 130, 139, 145, 153, 153, 153, 158, 159, 163, 186, 187, 187, 199, 203, 235, 235, 239, 239, 269, 310, 463, 463, 464, 475, 475, 482, 495, 504, 518, 519, 520, 520, 527, 529, 547, 547], "ζ = 1/4*": [31, 31, 35, 40, 40, 41, 41, 48, 48, 49, 49, 51, 54, 56, 56, 59, 62, 63, 63, 72, 74, 74, 77, 85, 85, 87, 91, 91, 91, 94, 95, 96, 101, 103, 103, 108, 111, 111, 111, 112, 112, 115, 115, 117, 117, 119, 121, 122, 129, 129, 140, 140, 148, 148, 163, 169, 171, 180, 180, 186, 202, 231, 241, 241, 261, 261, 273, 311, 464, 464, 465, 471, 471, 480, 485, 496, 508, 514, 518, 519, 519, 527, 536, 536], "ζ = 1/2": [24, 24, 24, 45, 45, 47, 47, 47, 47, 50, 50, 51, 52, 59, 59, 61, 66, 74, 74, 75, 79, 79, 80, 81, 81, 82, 82, 83, 94, 95, 95, 100, 100, 102, 104, 108, 108, 108, 110, 110, 110, 113, 113, 113, 118, 122, 122, 125, 132, 132, 133, 141, 143, 143, 165, 174, 176, 176, 179, 183, 201, 241, 241, 253, 274, 279, 279, 313, 461, 461, 465, 467, 470, 470, 488, 492, 496, 501, 518, 518, 518, 527, 528, 528]}}, "density_of_states": {"bin_width_cm-1": 40, "percent_of_modes": [5, 23, 25, 11, 7, 3, 5, 2, 0, 0, 0, 7, 7, 5, 0]}, "mean_frequency_cm-1": 187, "mean_frequency_by_element_cm-1": {"Ba": 87, "Hg": 87, "O": 396, "Cl": 128}, "debye_temperature_of_the_mean_frequency_K": 358, "widest_gap_cm-1": 146, "branch_groups": [{"branches": 68, "range_cm-1": [0, 313], "kinetic_energy_percent": {"Cl": 35, "Hg": 34, "Ba": 18, "O": 13}}, {"branches": 16, "range_cm-1": [459, 565], "kinetic_energy_percent": {"O": 94}}], "zero_point_energy_meV_per_atom": 34.7, "vibrational_free_energy_meV_per_atom": {"50 K": 33, "100 K": 27, "200 K": 3, "298 K": -31, "600 K": -177, "1000 K": -429}, "vibrational_entropy_J_per_K_mol_atoms": {"50 K": 6.9, "100 K": 16.2, "200 K": 29.0, "298 K": 37.6, "600 K": 54.1, "1000 K": 66.6}, "isochoric_heat_capacity_J_per_K_mol_atoms": {"50 K": 10.3, "100 K": 16.1, "200 K": 20.6, "298 K": 22.6, "600 K": 24.3, "1000 K": 24.7}, "isochoric_specific_heat_at_298_K_J_per_g_K": 0.246, "mean_on_site_force_constant_N_per_m": {"Ba": 72, "Hg": 187, "O": 166, "Cl": 38}, "rms_displacement_along_one_axis_at_298_K_Å": {"Ba": 0.12, "Hg": 0.121, "O": 0.122, "Cl": 0.147}, "rms_displacement_along_one_axis_at_0_K_Å": {"Ba": 0.042, "Hg": 0.038, "O": 0.061, "Cl": 0.065}, "rms_displacement_by_axis_at_298_K_Å": {"Ba": {"c": 0.096, "perpendicular to c": 0.131}, "Hg": {"c": 0.134, "perpendicular to c": 0.114}, "O": {"c": 0.139, "perpendicular to c": 0.112}, "Cl": {"c": 0.125, "perpendicular to c": 0.156}}}, "ground_state": {"method": "r²SCAN", "program": "dft", "energy_above_hull_meV_per_atom": 0, "magnetic_order": "none"}, "notes_on_the_results": {"notes": ["The zone's boundary is listed only where a wave doubles the cell. The softest mode there has 71% of its kinetic energy on Hg and 16% on Ba, and moves the atoms mostly perpendicular to c."]}, "run_times": {"this_property": ["r²SCAN single point (28 atoms, 48 k-points): 44 s on 4 vCPUs (AMD EPYC).", "r²SCAN single point, 64 runs: from 21 s (28 atoms, 48 k-points) to 87 s (56 atoms, 24 k-points) on 16 vCPUs, summing to 49 min.", "r²SCAN DFPT permittivity and Born charges with their ground state (28 atoms, 24 k-points, further k-points of its own for the field's response): 44 s on 16 vCPUs (AMD EPYC).", "phonopy, phonon spectrum and thermal properties from given force constants (28 atoms): 3 s on 4 vCPUs (AMD EPYC).", "phonopy, phonon density of states from given force constants (28 atoms): 2 s on 4 vCPUs (AMD EPYC).", "phonopy, phonon dispersion from given force constants (28 atoms): 2 s on 4 vCPUs (AMD EPYC).", "Together these used 13 vCPU-hours."]}}